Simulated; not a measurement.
{"formula": "BaSr3Np2N6", "space_group": "C2/m", "property": "magnetic ground state among collinear orders", "method": {"name": "r²SCAN", "program": "dft", "known_error": "On compounds of Ce, Yb and the actinides in our tests, it told rightly whether a magnet has a net moment or is an antiferromagnet in 29 of 41, and gave moments to 30 of 43 that have no magnetic order."}, "notes": ["The moments are spins alone, and a site's is that within a sphere whose radius is about 0.4 of its atom's shortest bond.", "A label such as N1 counts that element's sites, in the structure's order.", "The values with spin–orbit coupling rest on a further run, with no atom moved and the spins started along c. All the others leave it out. A small change in an actinide's spin doesn't show that the coupling matters little.", "A partly filled 5f shell has several states in r²SCAN, and a calculation can end in one that is up to 0.1 eV per atom above the lowest, with another gap and another ranking of the magnetic orders.", "The moments on neptunium are the spins alone, without the orbital moment, which opposes the spin and is usually as large or larger. The real moments on neptunium, and their order, may be quite different, or they may vanish.", "The fillings of the 5f orbitals in these states weren't compared, so some of the difference between them may not be a coupling of the spins.", "r²SCAN puts the filled 5f levels of neptunium too high and the empty ones too low, so the real gap may be much wider than r²SCAN's.", "The ground state's two gaps alone don't show whether spin–orbit coupling has inverted the bands.", "With spin–orbit coupling a gap in r²SCAN is usually too narrow, unless the bands are inverted, so it needn't be nearer the real one than the gap without."], "caution": "Some of these results are doubtful; see the notes after them.", "values": {"magnetic_order": "antiferromagnetic", "kind_of_order_is_decided_in_this_method": true, "net_moment_μB_per_formula_unit": 0.0, "site_moments_μB": {"Np": [1.79, -1.79], "N1": [0.05, -0.05], "N2": [0.07, -0.07], "N3": [0.1, -0.1]}, "with_spin_orbit": {"sizes_of_spin_moments_μB": {"Np": 1.58}}, "without_it_on_the_same_k_points": {"sizes_of_spin_moments_μB": {"Np": 1.79}}, "list_of_orders": [{"order": "the ground state's order (spins opposed in all of the Np–Np pairs at 3.57 Å, all at 6.31 Å, all at 6.47 Å and all at 6.56 Å)", "energy_meV_per_magnetic_atom": -19.6}, {"order": "spins opposed in all of the Np–Np pairs at 3.57 Å, none at 6.31 Å, none at 6.47 Å and all at 6.56 Å", "energy_meV_per_magnetic_atom": -19.5}, {"order": "spins opposed in all of the Np–Np pairs at 3.57 Å, all at 6.31 Å, none at 6.47 Å and none at 6.56 Å", "energy_meV_per_magnetic_atom": -19.4}, {"order": "spins opposed in all of the Np–Np pairs at 3.57 Å, none at 6.31 Å, all at 6.47 Å and none at 6.56 Å", "energy_meV_per_magnetic_atom": -18.8}, {"order": "parallel spins", "energy_meV_per_magnetic_atom": 0}]}, "structure": {"cell": {"a": 15.796, "b": 3.72, "c": 7.459, "beta": 102.51}, "sites": [["Ba", "2a", 0, 0, 0], ["Sr", "2c", 0, 0, 0.5], ["Sr", "4i", 0.3302, 0, 0.1585], ["Np", "4i", 0.3269, 0, 0.6645], ["N", "4i", 0.1735, 0, 0.1304], ["N", "4i", 0.1912, 0, 0.5912], ["N", "4i", 0.4581, 0, 0.7092]], "relaxed_in": "r²SCAN", "starting_structure": "a calculated one from the Alexandria database"}, "ground_state": {"method": "r²SCAN", "program": "dft", "energy_above_hull_meV_per_atom": 47}, "notes_on_the_results": {"notes": ["By their coarse meshes of k-points, the list's energies can be several meV off.", "Spins are opposed in all of the Np–Np pairs at 3.58 Å and in none at 3.72 Å. The spins form alternating (001) layers, 2.4 to 4.9 Å apart.", "This is the lowest state found from 13 collinear starts. The list's distances and energies, per Np, are from rougher runs with fewer k-points, on the structure relaxed from parallel spins. With the two compared states relaxed and with the full k-points, this state lies 21 meV per Np below parallel spins. The list leaves out further states, from −9.3 up."]}}